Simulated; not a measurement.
{"formula": "BaSrGeS4", "space_group": "P2_1/m", "property": "phonon spectrum", "method": {"name": "harmonic phonons by finite displacements in r²SCAN+rVV10", "program": "Our DFT code for the forces and phonopy 4.13 for the interpolation, with our own scripts for the force constants and sums", "known_error": "In our tests of r²SCAN, 11 of 136 crystals with a measured structure had an imaginary mode, and in 7 crystals whose lowest mode was at 20i to 73i cm⁻¹, VASP's lay within 9 cm⁻¹ of it."}, "notes": ["The force constants are from frozen waves at 8 distinct wavevectors, on a superlattice that is at least 13 Å across.", "The LO–TO splitting is from Born charges and ε∞ found by perturbation theory in our DFT code with r²SCAN.", "The optical frequencies at Γ are without the shift of the longitudinal modes.", "The zone's boundary is listed only where a wave doubles the cell.", "The dispersion's lines are in the reciprocal axes of the conventional cell, and run from Γ up to the wave that doubles the primitive cell. A point with * is interpolated, which is least sure for the lowest branches, and can make a real mode imaginary. At ζ = 0 the longitudinal modes have their shift for that direction.", "A negative frequency is an imaginary one.", "Wavevectors q are in the reciprocal axes of the conventional cell.", "The remaining notes are on the crystal's structure and ground state.", "The gap in r²SCAN+rVV10 is typically 20 to 30% too narrow, by our tests."], "caution": "Some of these results are doubtful; see the notes after them.", "values": {"has_imaginary_modes": true, "most_imaginary_frequency_cm-1": -29, "most_imaginary_at": "Γ", "highest_frequency_cm-1": 439, "optical_frequencies_at_gamma_cm-1": [-29, 51, 60, 66, 76, 77, 83, 87, 90, 104, 105, 113, 120, 123, 134, 141, 144, 144, 148, 154, 161, 176, 188, 192, 198, 198, 200, 230, 241, 251, 256, 374, 378, 391, 392, 392, 397, 409, 416], "highest_longitudinal_frequency_at_gamma_cm-1": 439, "frequencies_at_zone_boundary_cm-1": {"q = (0, 0, 1/2)": [-24, 43, 45, 50, 52, 61, 72, 76, 80, 83, 85, 94, 95, 104, 108, 115, 128, 134, 141, 144, 146, 149, 153, 162, 185, 186, 190, 196, 199, 201, 239, 243, 255, 259, 377, 378, 391, 391, 397, 403, 410, 436], "q = (1/2, 0, 0)": [-24, 22, 60, 63, 65, 65, 67, 71, 77, 79, 81, 91, 102, 109, 110, 113, 122, 127, 130, 136, 139, 152, 156, 176, 178, 189, 195, 196, 201, 214, 227, 245, 250, 269, 378, 381, 391, 393, 393, 398, 418, 424], "q = (1/2, 0, 1/2)": [-22, 31, 34, 43, 50, 60, 69, 78, 81, 84, 92, 94, 100, 107, 111, 113, 123, 123, 136, 138, 139, 152, 157, 174, 184, 187, 190, 194, 201, 208, 232, 240, 255, 260, 377, 381, 391, 392, 394, 404, 416, 421], "q = (0, 1/2, 0)": [41, 41, 54, 54, 61, 61, 72, 72, 80, 80, 98, 98, 103, 103, 119, 119, 126, 126, 139, 139, 154, 154, 166, 166, 194, 194, 198, 198, 217, 217, 230, 230, 238, 238, 374, 374, 392, 392, 400, 400, 419, 419], "q = (0, 1/2, 1/2)": [48, 48, 57, 57, 67, 67, 75, 75, 86, 86, 89, 89, 105, 105, 117, 117, 123, 123, 140, 140, 154, 154, 166, 166, 195, 195, 200, 200, 212, 212, 230, 230, 238, 238, 374, 374, 394, 394, 400, 400, 421, 421], "q = (1/2, 1/2, 0)": [50, 50, 57, 57, 65, 65, 74, 74, 83, 83, 98, 98, 104, 104, 110, 110, 120, 120, 134, 134, 159, 159, 170, 170, 195, 195, 203, 203, 206, 206, 232, 232, 242, 242, 376, 376, 394, 394, 405, 405, 413, 413], "q = (1/2, 1/2, 1/2)": [52, 52, 56, 56, 71, 71, 73, 73, 81, 81, 95, 95, 99, 99, 111, 111, 124, 124, 134, 134, 158, 158, 170, 170, 197, 197, 201, 201, 208, 208, 230, 230, 240, 240, 375, 375, 400, 400, 402, 402, 413, 413]}, "dispersion_cm-1": {"(ζ, 0, 0)": {"ζ = 0": [-29, 0, 0, 0, 51, 60, 66, 77, 81, 83, 87, 90, 104, 105, 113, 120, 123, 137, 143, 144, 148, 153, 161, 161, 176, 188, 192, 197, 198, 212, 231, 241, 251, 274, 378, 379, 391, 392, 392, 397, 409, 434], "ζ = 1/4*": [-28, 16, 39, 46, 54, 64, 66, 72, 79, 81, 85, 89, 104, 108, 113, 118, 123, 130, 137, 138, 145, 151, 157, 172, 177, 189, 193, 197, 200, 213, 227, 244, 250, 272, 378, 380, 391, 393, 393, 398, 412, 431], "ζ = 1/2": [-24, 22, 60, 63, 65, 65, 67, 71, 77, 79, 81, 91, 102, 109, 110, 113, 122, 127, 130, 136, 139, 152, 156, 176, 178, 189, 195, 196, 201, 214, 227, 245, 250, 269, 378, 381, 391, 393, 393, 398, 418, 424]}, "(0, ζ, 0)": {"ζ = 0": [0, 0, 0, 50, 51, 60, 77, 77, 77, 83, 87, 90, 104, 110, 113, 120, 123, 134, 141, 143, 145, 148, 154, 161, 176, 192, 197, 198, 200, 217, 230, 241, 251, 256, 374, 378, 392, 392, 397, 409, 413, 416], "ζ = 1/4*": [18, 29, 44, 55, 55, 67, 70, 74, 78, 84, 88, 94, 100, 113, 116, 119, 123, 132, 139, 142, 152, 153, 158, 159, 185, 193, 197, 198, 207, 219, 229, 237, 245, 249, 374, 376, 392, 392, 398, 405, 416, 417], "ζ = 1/2": [41, 41, 54, 54, 61, 61, 72, 72, 80, 80, 98, 98, 103, 103, 119, 119, 126, 126, 139, 139, 154, 154, 166, 166, 194, 194, 198, 198, 217, 217, 230, 230, 238, 238, 374, 374, 392, 392, 400, 400, 419, 419]}, "(0, 0, ζ)": {"ζ = 0": [-29, 0, 0, 0, 51, 60, 66, 77, 78, 83, 87, 90, 104, 105, 113, 123, 127, 138, 143, 144, 148, 148, 161, 162, 176, 188, 192, 197, 198, 201, 241, 241, 251, 264, 377, 378, 391, 392, 392, 408, 409, 437], "ζ = 1/4*": [-27, 23, 27, 46, 55, 60, 66, 72, 75, 84, 88, 90, 103, 107, 114, 114, 127, 138, 142, 144, 148, 149, 156, 162, 179, 189, 191, 197, 198, 201, 240, 243, 252, 262, 377, 378, 391, 392, 394, 406, 410, 436], "ζ = 1/2": [-24, 43, 45, 50, 52, 61, 72, 76, 80, 83, 85, 94, 95, 104, 108, 115, 128, 134, 141, 144, 146, 149, 153, 162, 185, 186, 190, 196, 199, 201, 239, 243, 255, 259, 377, 378, 391, 391, 397, 403, 410, 436]}}, "density_of_states": {"bin_width_cm-1": 25, "percent_of_modes": [1, 5, 12, 12, 11, 8, 8, 9, 5, 8, 2, 0, 0, 0, 1, 10, 7, 1], "percent_imaginary": 0.5}, "mean_frequency_cm-1": null, "zero_point_energy_meV_per_atom": null, "vibrational_entropy_J_per_K_mol_atoms": null, "isochoric_heat_capacity_J_per_K_mol_atoms": null}, "structure": {"cell": {"a": 6.724, "b": 6.733, "c": 8.546, "beta": 108.42}, "sites": [["Ba", "2e", 0.2244, 0.25, 0.4287], ["Sr", "2e", 0.2756, 0.25, 0.9479], ["Ge", "2e", 0.7166, 0.25, 0.8045], ["S", "2e", 0.898, 0.25, 0.0686], ["S", "2e", 0.9101, 0.25, 0.6371], ["S", "4f", 0.4998, 0.0051, 0.2503]], "relaxed_in": "r²SCAN+rVV10", "starting_structure": "a calculated one from the Alexandria database"}, "ground_state": {"method": "r²SCAN+rVV10", "program": "our DFT code", "energy_above_hull_meV_per_atom": 0, "magnetic_order": "none"}, "notes_on_the_results": {"notes": ["There are imaginary modes at 4 of the 8 wavevectors that were calculated. The lowest calculated mode is 29i cm⁻¹ at Γ. It has 67% of its kinetic energy on S and 28% on Sr, and moves the atoms mostly along b. S moves furthest. So the crystal would distort at 0 K, unless zero-point motion prevents it. Heat can make such a structure stable, which harmonic phonons can't show.", "The sums over the modes don't count as values, since they need every mode to be real. With every imaginary mode, which is 0.5% of all, taken as a real one of the same size, the sums over the zone give a mean frequency of 184 cm⁻¹, a zero-point energy of 34.1 meV per atom, and at 298 K an entropy of 34.7 and a heat capacity of 22.9 J/(K·mol of atoms). The lowest gap in the spectrum runs from 220 to 226 cm⁻¹."]}, "run_times": {"this_property": ["Our DFT code, r²SCAN+rVV10 single point (14 atoms, 48 k-points): 25 s on 4 vCPUs (AMD EPYC).", "Our DFT code, r²SCAN+rVV10 single point, 109 runs: from 7 s (14 atoms, 48 k-points) to 28 s (28 atoms, 24 k-points) on 16 vCPUs, summing to 29 min.", "Our DFT code, r²SCAN DFPT permittivity and Born charges with their ground state (14 atoms, 48 k-points, further k-points of its own for the field's response): 23 s on 16 vCPUs (AMD EPYC).", "phonopy, phonon spectrum and thermal properties from given force constants (14 atoms): 3 s on 4 vCPUs (AMD EPYC).", "phonopy, phonon density of states from given force constants (14 atoms): 2 s on 4 vCPUs (AMD EPYC).", "phonopy, phonon dispersion from given force constants (14 atoms): 1 s on 4 vCPUs (AMD EPYC).", "Together these used 8.0 vCPU-hours."]}}